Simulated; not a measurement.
{"material": "amorphous Si₅₀B₃₉Ge₁₁ oxide", "family": "silicate glasses and oxynitrides", "design": {"base": "Si", "second": "Ge", "second_percent": 11, "third": "B", "third_percent": 39, "fourth": null, "fourth_percent": 0, "nitrogen": 0}, "nominal_atomic_percent": {"B": 13.9, "Ge": 3.92, "O": 64.35, "Si": 17.83}, "method": "One cell of this glass, which learned potentials quenched from the melt and DFT then relaxed. One cell's values scatter about the glass's. Springs kept the hot anions from pairing. So fast a quench leaves more disorder than a real glass has, and the composition may really crystallise or unmix. VASP then calculated the cells in r²SCAN+rVV10 at one k-point, without spin. A learned potential proposes how the ions follow a strain or a field, and directions in which it slides are pinned. That can leave one cell's modulus a fifth too high. The moduli are Voigt's averages, an upper bound. Neighbours are counted within 1.32 times the cation's usual distance to its three nearest anions, and their means are over the cations. The mean bond length averages each kind of bond's median. The formation energy is from the elements' crystals and molecules, with no correction. The electrons' responses are plain r²SCAN's. The spectrum is of independent electrons on a finer mesh, with the empty bands raised by HSE06's shift. Tauc's line is fitted where α is 30,000 to 200,000 per cm, and no gap is given where it ends well below the cells' lowest transitions. The index is at 633 nm, from ε∞ in a finite field, with that spectrum's dispersion.", "check_against_measurements": {"summary": "Against measurements on dense films and bulk glasses of oxides and oxynitrides, this method's mean error, and its root-mean-square error in a change, were: density 1% low and 5% (45 cases); Young's modulus 18% low and 21% (29 cases); index 1% high and 3% (34 cases); dielectric constant κ 3% low and 37% (76 cases); Tauc gap 13% low and 23% (31 cases, and 1 with no value). Over amorphous materials of all sorts, they were 1% high and 2% for 50 bond lengths, and 1% high and 13% for 53 coordination numbers. No formation energy or thermal conductivity was compared.", "properties": {"density": {"bar": "met", "least_change_taken_as_resolved": "12%"}, "Young's modulus": {"bar": "missed, with an error in a change of 21% (23% among films), against a bar of 11% and 64% for predicting no change", "least_change_taken_as_resolved": "26%"}, "refractive index": {"bar": "missed, with an error in a change of 4.1% among films, against a bar of 3.5% and 19% for predicting no change", "least_change_taken_as_resolved": "7%"}, "dielectric constant κ": {"bar": "missed, with an error in a change of 37% (45% among films), against a bar of 15% and 90% for predicting no change", "least_change_taken_as_resolved": "57%"}, "Tauc gap": {"bar": "missed, with an error in a change of 23%, against a bar of 9% and 39% for predicting no change", "least_change_taken_as_resolved": "26%"}, "mean bond length": {"bar": "missed, with an error in a change of 2.7% among films, against a bar of 2% and 22% for predicting no change", "least_change_taken_as_resolved": "4%"}, "mean coordination number": {"bar": "missed, with an error in a change of 13% (15% among films), against a bar of 10% and 69% for predicting no change", "least_change_taken_as_resolved": "17%"}}}, "atoms_in_the_cell": {"B": 14, "Ge": 4, "O": 65, "Si": 18}, "density_g_per_cm3": 2.409, "youngs_modulus_gpa": 51.889, "mean_coordination": 3.639, "mean_bond_length_angstrom": 1.553, "formation_energy_ev_per_atom": -2.647, "static_dielectric_constant": 4.102, "refractive_index": 1.51, "tauc_gap_ev": 6.039, "bulk_modulus_gpa": 38.901, "shear_modulus_gpa": 20.306, "electronic_dielectric_constant": 2.254, "hse06_gap_between_levels_at_gamma_ev": 5.099, "failures": [], "structure_from_the_learned_potential": {"cubic_cell_side_angstrom": 11.093, "positions_angstrom": {"B": [[0.324, 9.056, 0.584], [2.337, 6.53, 9.41], [7.771, 1.441, 4.892], [0.909, 0.18, 3.098], [4.307, 10.181, 4.579], [6.005, 8.495, 8.728], [5.818, 10.507, 10.003], [7.781, 0.75, 1.656], [5.2, 6.03, 2.263], [0.486, 4.916, 9.424], [2.106, 7.306, 0.472], [9.549, 5.191, 10.773], [4.319, 4.265, 6.261], [3.894, 7.484, 7.873]], "Ge": [[9.426, 7.427, 1.493], [6.703, 4.982, 0.126], [5.55, 2.454, 9.747], [2.393, 3.077, 10.034]], "O": [[6.478, 7.099, 5.393], [0.873, 3.001, 5.056], [9.12, 6.644, 5.672], [8.695, 10.558, 9.249], [3.462, 10.557, 5.601], [10.059, 8.742, 8.623], [7.706, 8.838, 4.235], [1.925, 4.328, 3.017], [2.956, 6.542, 8.223], [3.196, 1.937, 4.701], [7.319, 8.174, 8.942], [1.794, 1.642, 7.075], [10.633, 3.224, 2.776], [2.033, 1.39, 9.81], [4.163, 5.205, 1.844], [10.957, 5.271, 4.39], [10.294, 4.623, 9.781], [6.706, 2.261, 5.149], [10.72, 0.574, 2.909], [1.568, 8.55, 0.337], [1.183, 9.392, 6.253], [4.966, 4.806, 7.33], [5.924, 3.258, 0.332], [2.979, 6.942, 10.547], [4.317, 10.995, 3.465], [5.055, 9.087, 4.71], [8.084, 9.334, 6.833], [6.345, 5.994, 1.449], [7.55, 4.753, 4.859], [1.94, 0.937, 2.608], [4.937, 4.142, 5.049], [9.192, 6.68, 3.032], [0.088, 0.193, 8.542], [1.271, 3.879, 8.981], [2.589, 10.515, 8.129], [10.04, 6.251, 0.354], [7.47, 5.508, 7.373], [8.052, 8.13, 0.707], [6.065, 5.444, 9.69], [5.611, 0.788, 10.037], [10.694, 8.606, 1.644], [8.091, 10.538, 1.608], [6.639, 3.19, 8.612], [1.167, 10.124, 3.779], [2.288, 3.902, 0.47], [3.551, 8.369, 6.934], [6.342, 3.544, 2.885], [6.141, 8.767, 2.418], [5.217, 6.765, 3.361], [8.896, 1.942, 4.285], [4.16, 2.186, 2.19], [3.037, 3.848, 6.429], [0.085, 7.809, 4.468], [7.62, 0.158, 5.231], [8.361, 4.559, 11.077], [5.606, 9.825, 8.84], [4.027, 3.184, 9.425], [1.012, 6.16, 9.536], [6.119, 9.826, 0.033], [6.458, 1.107, 1.716], [5.132, 7.511, 8.436], [10.934, 10.034, 10.848], [8.73, 1.735, 1.691], [1.849, 6.417, 1.468], [9.948, 10.024, 5.137]], "Si": [[10.103, 6.621, 4.387], [6.396, 3.712, 4.511], [7.055, 9.307, 1.256], [6.156, 8.1, 4.001], [10.318, 10.209, 9.373], [2.698, 9.7, 6.723], [2.229, 2.577, 5.826], [1.62, 0.695, 8.384], [9.773, 1.871, 2.926], [0.553, 3.971, 3.8], [3.393, 1.213, 3.275], [5.694, 2.503, 1.858], [2.575, 4.957, 1.688], [7.609, 6.071, 5.827], [8.477, 9.15, 8.362], [0.29, 9.336, 4.909], [8.353, 9.811, 5.314], [6.307, 4.787, 8.212]]}}, "structure_relaxed_by_dft": {"cubic_cell_side_angstrom": 11.107, "positions_angstrom": {"B": [[0.309, 9.067, 0.599], [2.343, 6.538, 9.422], [7.78, 1.442, 4.873], [0.916, 0.18, 3.089], [4.329, 10.195, 4.602], [6.015, 8.507, 8.725], [5.822, 10.516, 10.025], [7.8, 0.749, 1.643], [5.21, 6.039, 2.281], [0.486, 4.933, 9.436], [2.106, 7.322, 0.48], [9.554, 5.207, 10.781], [4.324, 4.268, 6.261], [3.898, 7.474, 7.871]], "Ge": [[9.42, 7.431, 1.501], [6.697, 4.999, 0.126], [5.566, 2.452, 9.755], [2.396, 3.085, 10.045]], "O": [[6.501, 7.116, 5.421], [0.872, 2.999, 5.059], [9.143, 6.645, 5.689], [8.703, 10.571, 9.261], [3.464, 10.561, 5.616], [10.078, 8.757, 8.638], [7.729, 8.836, 4.239], [1.932, 4.325, 3.028], [2.977, 6.52, 8.238], [3.192, 1.932, 4.711], [7.334, 8.189, 8.941], [1.8, 1.64, 7.084], [10.648, 3.234, 2.772], [2.026, 1.397, 9.819], [4.17, 5.213, 1.868], [10.973, 5.274, 4.395], [10.309, 4.632, 9.798], [6.719, 2.268, 5.142], [10.747, 0.589, 2.89], [1.558, 8.567, 0.362], [1.172, 9.414, 6.246], [4.981, 4.804, 7.331], [5.928, 3.265, 0.338], [2.975, 6.97, 10.558], [4.343, 11.017, 3.491], [5.08, 9.1, 4.74], [8.112, 9.359, 6.84], [6.344, 6.016, 1.449], [7.557, 4.766, 4.88], [1.963, 0.925, 2.609], [4.942, 4.147, 5.046], [9.195, 6.675, 3.042], [0.084, 0.195, 8.556], [1.288, 3.9, 8.993], [2.576, 10.518, 8.14], [10.044, 6.27, 0.354], [7.481, 5.527, 7.4], [8.043, 8.129, 0.715], [6.046, 5.461, 9.706], [5.653, 0.79, 10.071], [10.679, 8.62, 1.656], [8.091, 10.543, 1.603], [6.658, 3.208, 8.633], [1.156, 10.132, 3.768], [2.308, 3.904, 0.475], [3.515, 8.363, 6.946], [6.359, 3.565, 2.886], [6.142, 8.777, 2.435], [5.241, 6.766, 3.389], [8.895, 1.939, 4.245], [4.176, 2.192, 2.204], [3.04, 3.849, 6.436], [0.077, 7.815, 4.461], [7.631, 0.156, 5.215], [8.355, 4.587, 11.077], [5.606, 9.833, 8.86], [4.035, 3.169, 9.44], [1.012, 6.178, 9.544], [6.114, 9.828, 0.042], [6.482, 1.124, 1.738], [5.151, 7.518, 8.404], [10.935, 10.044, 10.869], [8.762, 1.728, 1.653], [1.859, 6.418, 1.469], [9.959, 10.035, 5.124]], "Si": [[10.113, 6.62, 4.394], [6.405, 3.726, 4.514], [7.049, 9.311, 1.263], [6.169, 8.105, 4.022], [10.329, 10.227, 9.393], [2.688, 9.706, 6.733], [2.228, 2.581, 5.836], [1.618, 0.696, 8.394], [9.79, 1.878, 2.897], [0.556, 3.972, 3.802], [3.409, 1.216, 3.284], [5.709, 2.516, 1.865], [2.584, 4.958, 1.698], [7.627, 6.081, 5.853], [8.496, 9.164, 8.371], [0.286, 9.344, 4.899], [8.363, 9.825, 5.313], [6.31, 4.802, 8.229]]}}, "run_times": ["melt and quench on the learned potential PET-MAD-S 1.6, 6 runs (101 atoms): 9,110 to 13,277 s each on 4 vCPUs (AMD EPYC).", "r²SCAN+rVV10 relaxation in VASP, 6 runs (101 atoms): 341 to 1,080 s each on 16 vCPUs (AMD EPYC, Intel Xeon).", "r²SCAN response to a field in VASP, 4 runs (101 atoms): 912 to 1,961 s each on 16 vCPUs (AMD EPYC, Intel Xeon).", "r²SCAN+rVV10 force constants in VASP, 4 runs (101 atoms): 913 to 1,557 s each on 16 vCPUs (AMD EPYC, Intel Xeon).", "r²SCAN+rVV10 elastic constants in VASP, 6 runs (101 atoms): 1,503 to 2,394 s each on 16 vCPUs (AMD EPYC, Intel Xeon).", "HSE06 levels in VASP, 4 runs (101 atoms): 127 to 172 s each on 16 vCPUs (AMD EPYC, Intel Xeon).", "r²SCAN optical spectrum in VASP, 4 runs (101 atoms): 406 to 581 s each on 16 vCPUs (AMD EPYC, Intel Xeon).", "r²SCAN response to a field in VASP (again, by damped steps, as the Born charges had missed their sum rule), 3 runs (101 atoms): 1,165 to 1,335 s each on 16 vCPUs (Intel Xeon)."]}